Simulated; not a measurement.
{"formula": "MgAl2O4", "space_group": "Fd-3m", "property": "a dopant's or impurity's charge states, levels and formation energy", "of": {"defect": "Re on Mg's site"}, "series": ["Guests on Mg's site in MgAl2O4 (Fd-3m)", "Re on Mg's site in different crystals"], "results": {"r²SCAN": {"method": {"name": "r²SCAN supercell at one k-point, searched from several starting structures in PBEsol, corrected for its size, and set against HSE06's band edges", "program": "VASP 6.6.1 for the supercells and the alignment of the band edges, and our DFT code for the host's permittivities, gap in HSE06 and competing phases, with our own scripts for the search, the relaxations and the size correction", "known_error": "As it's run here, against 33 measured levels of 4d and 5d metals on a site (21 in Si or Ge), this method was 0.18 eV off on average, or 14% of the gap (35% at worst), and mostly too high, where guessing mid-gap is 26% off. Any that it didn't find in the gap (5) count as at its edge. That passed our mark. The tests of the method as it's run here weren't blind: the calculation, and our rules for which values count, were refined after results on those cases had been seen, though nothing was fitted to them. Formation energies were checked only for 8 interstitial 3d metals in Si, and were 0.43 eV (16%) from measured ones on average, and mostly too low.", "formation_energies": "They are VASP's, and aren't shifted to our DFT code's, since no repeat in that code gave one. Only one of the host's elements is set by our DFT code's formation energy of the host. VASP's PAW files here are lighter, and on 247 binary compounds such files' formation energies differed from our DFT code's by 2% on average, but by up to 0.6 eV an ion in oxides."}, "values": {"stable_charges": null, "transition_levels": null, "formation_energy_with_fermi_level_at_valence_band_top_eV": null, "formation_energy_with_fermi_level_in_mid_gap_eV": null}}, "HSE06": {"method": {"name": "HSE06 supercell at one k-point, with the atoms relaxed from where r²SCAN left them after a search in PBEsol, and also from where the other hybrid did, and corrected for its size", "program": "Our DFT code, after the semilocal runs in VASP 6.6.1, with our own scripts for the search, the relaxations and the size correction", "known_error": "As it's run here, against 33 measured levels of 4d and 5d metals on a site (21 in Si or Ge), this method was 0.12 eV off on average, or 10% of the gap (32% at worst), and mostly too high, where guessing mid-gap is 26% off. Any that it didn't find in the gap (6) count as at its edge. That passed our mark. The tests of the method as it's run here weren't blind: the calculation, and our rules for which values count, were refined after results on those cases had been seen, though nothing was fitted to them."}, "values": {"stable_charges": null, "transition_levels": null}}, "DD-RSH-CAM": {"method": {"name": "DD-RSH-CAM supercell at one k-point, with the atoms relaxed from where r²SCAN left them after a search in PBEsol, and corrected for its size", "program": "Our DFT code, after the semilocal runs in VASP 6.6.1, with our own scripts for the search, the relaxations and the size correction", "known_error": "As it's run here, against 31 measured levels of 4d and 5d metals on a site (21 in Si or Ge), this method was 0.17 eV off on average, or 13% of the gap (32% at worst), and mostly too high, where guessing mid-gap is 25% off. Any that it didn't find in the gap (6) count as at its edge. That passed our mark. It gave no value for 2 more. The tests of the method as it's run here weren't blind: the calculation, and our rules for which values count, were refined after results on those cases had been seen, though nothing was fitted to them."}, "values": {"stable_charges": null, "transition_levels": null}}}, "explaining_quantities": {"about": "These are for the first supercell, and the charges that came out stable, except those whose energy is only an estimate. Each functional relaxes from the last one's structure, and stops once it's predicted to gain under 8 meV more (16 in r²SCAN, after its first step), so distances may be a few hundredths of an Å off its own minimum, or still the last one's. One k-point can split bonds that should be equal, by as much as 6% for a soft centre in a narrow gap, and so a splitting of that size doesn't show a real distortion. A guest's move off its site may be false too. Orbitals are Kohn–Sham ones at the supercell's one k-point, which misses the band edges, and count from that functional's own valence-band top with no correction for the cell's charge, so they aren't transition levels. The nearest atoms needn't all be bonded.", "host_band_edges_on_r²SCAN's_structure_with_the_mean_potentials_aligned": {"r²SCAN": {"valence_band_top_eV": 0.0, "conduction_band_bottom_eV": 6.2}, "HSE06": {"valence_band_top_eV": -0.86, "conduction_band_bottom_eV": 6.32}}, "r²SCAN": {"moments_and_shares": "within VASP's atomic spheres", "nearest_atoms_of_the_replaced_atom_Å": {"O": [1.94, 1.94, 1.94, 1.94]}, "by_charge": {"+5": {"is_settled": false, "nearest_atoms_Å": {"O": [1.74, 1.76, 1.79, 1.8, 2.07]}, "guest_off_its_site_Å": 0.39, "largest_move_of_a_host_atom_Å": 0.93, "the_cell's_moment_μB": 0, "highest_filled_orbital": {"eV": -0.09, "percent_on_the_guest": 0}, "lowest_empty_orbital": {"eV": 1.49, "percent_on_the_guest": 62}}, "+4": {"is_settled": false, "nearest_atoms_Å": {"O": [1.75, 1.85, 1.85, 1.86, 2.11]}, "guest_off_its_site_Å": 0.38, "largest_move_of_a_host_atom_Å": 0.91, "the_cell's_moment_μB": 1, "moment_on_the_guest_μB": 0.77, "highest_filled_orbital": {"eV": 1.08, "percent_on_the_guest": 61}, "lowest_empty_orbital": {"eV": 2.18, "percent_on_the_guest": 64}}, "+3": {"is_settled": false, "no_atom_moved_in_this_functional": true, "nearest_atoms_Å": {"O": [1.85, 1.85, 1.86, 1.86]}, "guest_off_its_site_Å": 0.01, "largest_move_of_a_host_atom_Å": 0.12, "the_cell's_moment_μB": 2, "moment_on_the_guest_μB": 1.53, "highest_filled_orbital": {"eV": 0.97, "percent_on_the_guest": 62}, "lowest_empty_orbital": {"eV": 2.86, "percent_on_the_guest": 76}}, "+2": {"is_settled": false, "nearest_atoms_Å": {"O": [1.92, 1.92, 1.93, 1.93]}, "guest_off_its_site_Å": 0.02, "largest_move_of_a_host_atom_Å": 0.08, "the_cell's_moment_μB": 1, "moment_on_the_guest_μB": 0.83, "highest_filled_orbital": {"eV": 2.82, "percent_on_the_guest": 79}, "lowest_empty_orbital": {"eV": 3.29, "percent_on_the_guest": 80}}, "+1": {"is_settled": false, "nearest_atoms_Å": {"O": [2.0, 2.0, 2.0, 2.0]}, "guest_off_its_site_Å": 0.01, "largest_move_of_a_host_atom_Å": 0.06, "the_cell's_moment_μB": 0, "highest_filled_orbital": {"eV": 3.44, "percent_on_the_guest": 84}, "lowest_empty_orbital": {"eV": 5.02, "percent_on_the_guest": 78}}, "0": {"is_settled": false, "nearest_atoms_Å": {"O": [2.08, 2.09, 2.09, 2.1]}, "guest_off_its_site_Å": 0.01, "largest_move_of_a_host_atom_Å": 0.15, "the_cell's_moment_μB": 5, "moment_on_the_guest_μB": 3.97, "highest_filled_orbital": {"eV": 3.51, "percent_on_the_guest": 75}, "lowest_empty_orbital": {"eV": 5.78, "percent_on_the_guest": 90}}, "-1": {"is_settled": false, "nearest_atoms_Å": {"O": [1.94, 2.03, 2.29, 2.3]}, "guest_off_its_site_Å": 0.49, "largest_move_of_a_host_atom_Å": 1.03, "the_cell's_moment_μB": 4, "moment_on_the_guest_μB": 3.16, "highest_filled_orbital": {"eV": 3.62, "percent_on_the_guest": 64}, "lowest_empty_orbital": {"eV": 5.39, "percent_on_the_guest": 78}}, "-2": {"is_settled": false, "nearest_atoms_Å": {"O": [1.95, 2.03, 2.46, 2.48]}, "guest_off_its_site_Å": 0.68, "largest_move_of_a_host_atom_Å": 1.04, "the_cell's_moment_μB": 3, "moment_on_the_guest_μB": 2.49, "highest_filled_orbital": {"eV": 4.57, "percent_on_the_guest": 81}, "lowest_empty_orbital": {"eV": 6.16, "percent_on_the_guest": 77}}}}, "HSE06": {"moments_and_shares": "Hirshfeld's and Voronoi's, in our DFT code", "nearest_atoms_of_the_replaced_atom_Å": {"O": [1.94, 1.94, 1.94, 1.94]}, "by_charge": {"+5": {"is_settled": false, "nearest_atoms_Å": {"O": [1.72, 1.73, 1.77, 1.78, 2.05]}, "guest_off_its_site_Å": 0.4, "largest_move_of_a_host_atom_Å": 0.94, "the_cell's_moment_μB": 0, "highest_filled_orbital": {"percent_on_the_guest": 0}, "lowest_empty_orbital": {"eV": 2.82, "percent_on_the_guest": 50}}, "+4": {"is_settled": false, "nearest_atoms_Å": {"O": [1.73, 1.83, 1.83, 1.83, 2.07]}, "guest_off_its_site_Å": 0.4, "largest_move_of_a_host_atom_Å": 0.93, "the_cell's_moment_μB": 1, "moment_on_the_guest_μB": 0.7, "highest_filled_orbital": {"eV": 1.2, "percent_on_the_guest": 48}, "lowest_empty_orbital": {"eV": 3.73, "percent_on_the_guest": 51}}, "+3": {"is_settled": false, "nearest_atoms_Å": {"O": [1.83, 1.84, 1.84, 1.84]}, "guest_off_its_site_Å": 0.01, "largest_move_of_a_host_atom_Å": 0.12, "the_cell's_moment_μB": 2, "moment_on_the_guest_μB": 1.4, "highest_filled_orbital": {"eV": 1.25, "percent_on_the_guest": 49}, "lowest_empty_orbital": {"eV": 4.4, "percent_on_the_guest": 61}}, "+2": {"is_settled": false, "nearest_atoms_Å": {"O": [1.9, 1.91]}, "guest_off_its_site_Å": 0.02, "largest_move_of_a_host_atom_Å": 0.08, "the_cell's_moment_μB": 1, "moment_on_the_guest_μB": 0.75, "highest_filled_orbital": {"eV": 2.89, "percent_on_the_guest": 63}, "lowest_empty_orbital": {"eV": 4.86, "percent_on_the_guest": 66}}, "+1": {"is_settled": false, "nearest_atoms_Å": {"O": [1.98, 1.98, 1.98, 1.98]}, "guest_off_its_site_Å": 0.01, "largest_move_of_a_host_atom_Å": 0.04, "the_cell's_moment_μB": 0, "highest_filled_orbital": {"eV": 3.53, "percent_on_the_guest": 69}, "lowest_empty_orbital": {"eV": 6.46, "percent_on_the_guest": 59}}, "0": {"is_settled": false, "nearest_atoms_Å": {"O": [2.07, 2.07, 2.08, 2.08]}, "guest_off_its_site_Å": 0.01, "largest_move_of_a_host_atom_Å": 0.14, "the_cell's_moment_μB": 5, "moment_on_the_guest_μB": 3.87, "highest_filled_orbital": {"eV": 3.8, "percent_on_the_guest": 61}, "lowest_empty_orbital": {"eV": 7.24, "percent_on_the_guest": 20}}, "-1": {"is_settled": false, "nearest_atoms_Å": {"O": [1.92, 2.01, 2.28, 2.29]}, "guest_off_its_site_Å": 0.48, "largest_move_of_a_host_atom_Å": 1.01, "the_cell's_moment_μB": 4, "moment_on_the_guest_μB": 3.09, "highest_filled_orbital": {"eV": 4.05, "percent_on_the_guest": 44}, "lowest_empty_orbital": {"eV": 6.74, "percent_on_the_guest": 58}}, "-2": {"is_settled": false, "nearest_atoms_Å": {"O": [1.93, 2.02, 2.45, 2.47]}, "guest_off_its_site_Å": 0.68, "largest_move_of_a_host_atom_Å": 1.03, "the_cell's_moment_μB": 3, "moment_on_the_guest_μB": 2.37, "highest_filled_orbital": {"eV": 4.95, "percent_on_the_guest": 60}, "lowest_empty_orbital": {"eV": 7.32, "percent_on_the_guest": 50}}}}, "DD-RSH-CAM": {"moments_and_shares": "Hirshfeld's and Voronoi's, in our DFT code", "nearest_atoms_of_the_replaced_atom_Å": {"O": [1.95, 1.95, 1.95, 1.95]}, "by_charge": {"+5": {"is_settled": false, "nearest_atoms_Å": {"O": [1.7, 1.71, 1.76, 1.77, 2.03]}, "guest_off_its_site_Å": 0.41, "largest_move_of_a_host_atom_Å": 0.95, "the_cell's_moment_μB": 0, "highest_filled_orbital": {"eV": -0.12, "percent_on_the_guest": 0}, "lowest_empty_orbital": {"eV": 5.03, "percent_on_the_guest": 52}}, "+4": {"is_settled": false, "nearest_atoms_Å": {"O": [1.71, 1.82, 1.82, 1.83, 2.04]}, "guest_off_its_site_Å": 0.41, "largest_move_of_a_host_atom_Å": 0.94, "the_cell's_moment_μB": 1, "moment_on_the_guest_μB": 0.74, "highest_filled_orbital": {"eV": 1.09, "percent_on_the_guest": 46}, "lowest_empty_orbital": {"eV": 6.05, "percent_on_the_guest": 52}}, "+3": {"is_settled": false, "nearest_atoms_Å": {"O": [1.82, 1.82, 1.82, 1.82]}, "guest_off_its_site_Å": 0.0, "largest_move_of_a_host_atom_Å": 0.13, "the_cell's_moment_μB": 2, "moment_on_the_guest_μB": 1.44, "highest_filled_orbital": {"eV": 1.12, "percent_on_the_guest": 46}, "lowest_empty_orbital": {"eV": 6.89, "percent_on_the_guest": 62}}, "+2": {"is_settled": false, "nearest_atoms_Å": {"O": [1.88, 1.91, 1.91]}, "guest_off_its_site_Å": 0.03, "largest_move_of_a_host_atom_Å": 0.08, "the_cell's_moment_μB": 1, "highest_filled_orbital": {"eV": 2.98, "percent_on_the_guest": 63}, "lowest_empty_orbital": {"eV": 7.32, "percent_on_the_guest": 66}}, "+1": {"is_settled": false, "nearest_atoms_Å": {"O": [1.99, 1.99, 1.99, 2.02]}, "guest_off_its_site_Å": 0.04, "largest_move_of_a_host_atom_Å": 0.15, "the_cell's_moment_μB": 4, "moment_on_the_guest_μB": 3.16, "highest_filled_orbital": {"eV": 3.17, "percent_on_the_guest": 58}, "lowest_empty_orbital": {"eV": 7.66, "percent_on_the_guest": 57}}, "0": {"is_settled": false, "nearest_atoms_Å": {"O": [2.09, 2.09, 2.09, 2.09]}, "guest_off_its_site_Å": 0.01, "largest_move_of_a_host_atom_Å": 0.14, "the_cell's_moment_μB": 5, "moment_on_the_guest_μB": 3.99, "highest_filled_orbital": {"eV": 3.88, "percent_on_the_guest": 62}, "lowest_empty_orbital": {"eV": 9.38, "percent_on_the_guest": 20}}, "-1": {"is_settled": false, "nearest_atoms_Å": {"O": [1.93, 2.01, 2.31, 2.33]}, "guest_off_its_site_Å": 0.5, "largest_move_of_a_host_atom_Å": 1.01, "the_cell's_moment_μB": 4, "moment_on_the_guest_μB": 3.24, "highest_filled_orbital": {"eV": 4.69, "percent_on_the_guest": 43}, "lowest_empty_orbital": {"eV": 9.11, "percent_on_the_guest": 57}}, "-2": {"is_settled": false, "nearest_atoms_Å": {"O": [1.93, 2.02, 2.48, 2.5]}, "guest_off_its_site_Å": 0.69, "largest_move_of_a_host_atom_Å": 1.02, "the_cell's_moment_μB": 3, "moment_on_the_guest_μB": 2.45, "highest_filled_orbital": {"eV": 5.59, "percent_on_the_guest": 57}, "lowest_empty_orbital": {"eV": 9.77, "percent_on_the_guest": 42}}}}}, "structure": {"host": {"relaxed_in": "r²SCAN", "relaxed_by": "our DFT code", "origin_choice": 2, "cell": {"a": 8.085}, "sites": [["Mg", "8a", 0.125, 0.125, 0.125], ["Al", "16d", 0.5, 0.5, 0.5], ["O", "32e", 0.2636, 0.2636, 0.2636]], "starting_structure": "a measured one from the Crystallography Open Database"}, "defect_in_r²SCAN": {"supercell_vectors_Å": [[-8.085, -4.042, 4.042], [-4.042, 4.042, 8.085], [-4.042, 8.085, -4.042]], "the_16_nearest_atoms_from_the_guest_by_charge_Å": {"+5, not settled": [["O", 1.2, 0.91, 0.88], ["O", 1.0, -1.04, -1.01], ["O", -0.57, 1.0, -1.37], ["O", -0.57, -1.37, 1.02], ["O", -1.91, 0.57, 0.57], ["O", -2.72, -1.03, -1.0], ["Al", -2.72, 0.87, -1.22], ["Al", -2.73, -1.22, 0.89], ["Mg", -1.56, 1.99, 1.94], ["O", -0.53, 3.08, 0.73], ["O", -0.56, 0.79, 3.1], ["Al", -0.65, -1.14, 3.11], ["Al", -0.66, 3.11, -1.18], ["O", 1.22, -0.97, 3.08], ["Mg", -1.63, -2.15, -2.18], ["O", 1.23, 3.08, -1.04]], "+4, not settled": [["O", 1.26, 0.88, 0.85], ["O", -0.66, 0.97, -1.43], ["O", -0.66, -1.43, 0.98], ["O", 1.02, -1.11, -1.09], ["O", -1.96, 0.55, 0.56], ["Al", -2.71, 0.85, -1.24], ["Al", -2.71, -1.24, 0.87], ["O", -2.76, -1.07, -1.04], ["O", -0.55, 3.03, 0.71], ["Mg", -1.6, 1.96, 1.92], ["O", -0.58, 0.76, 3.06], ["Al", -0.68, -1.18, 3.05], ["Al", -0.68, 3.04, -1.21], ["O", 1.2, -1.0, 3.04], ["Al", 1.32, 3.06, 0.84], ["O", 1.21, 3.04, -1.07]], "+3, not settled": [["O", -1.07, 1.07, -1.07], ["O", -1.05, -1.09, 1.07], ["O", 1.08, 1.07, 1.07], ["O", 1.08, -1.09, -1.05], ["O", -3.11, 0.88, 0.89], ["O", 0.9, 0.88, -3.12], ["O", -3.12, -0.9, -0.88], ["O", -0.88, -0.9, -3.12], ["O", -0.88, 3.13, 0.89], ["O", 0.89, 3.13, -0.89], ["O", 0.89, -0.88, 3.14], ["O", 3.14, -0.88, 0.89], ["O", -0.9, 0.9, 3.15], ["O", 3.15, 0.9, -0.9], ["O", -0.89, -3.16, -0.89], ["O", 0.91, -3.17, 0.91]], "+2, not settled": [["O", -1.12, 1.08, -1.12], ["O", 1.13, 1.08, 1.12], ["O", 1.13, -1.12, -1.1], ["O", -1.1, -1.13, 1.12], ["O", -0.89, 3.11, 0.9], ["O", -3.12, 0.87, 0.89], ["O", 0.9, 3.11, -0.89], ["O", 0.9, 0.87, -3.12], ["O", -3.12, -0.92, -0.88], ["O", -0.88, -0.92, -3.12], ["O", -0.89, 0.89, 3.14], ["Al", 1.02, 3.07, 1.01], ["Al", -1.01, 3.08, -1.01], ["O", 0.89, -0.91, 3.14], ["O", 3.15, 0.89, -0.89], ["O", 3.15, -0.91, 0.89]], "+1, not settled": [["O", -1.15, 1.15, -1.15], ["O", -1.14, -1.16, 1.16], ["O", 1.16, 1.15, 1.16], ["O", 1.16, -1.16, -1.14], ["O", -3.13, 0.89, 0.9], ["O", 0.9, 0.89, -3.13], ["O", -3.13, -0.9, -0.89], ["O", -0.89, -0.9, -3.13], ["O", -0.89, 3.13, 0.9], ["O", 0.9, 3.13, -0.89], ["O", -0.89, 0.89, 3.14], ["O", -0.89, -3.14, -0.89], ["O", 3.14, 0.89, -0.89], ["O", 0.9, -3.14, 0.9], ["O", 0.9, -0.9, 3.14], ["O", 3.14, -0.9, 0.9]], "0, not settled": [["O", -1.2, -1.21, 1.2], ["O", 1.22, 1.21, 1.19], ["O", -1.19, 1.21, -1.22], ["O", 1.21, -1.2, -1.22], ["O", -0.88, 0.89, 3.14], ["Al", -1.01, -1.03, 3.07], ["O", -0.88, -3.15, -0.9], ["Al", 1.04, 1.02, 3.06], ["O", -3.15, 0.89, 0.89], ["Al", -3.07, 1.02, -1.03], ["O", 0.9, -3.15, 0.88], ["O", 0.91, -0.9, 3.14], ["Al", -1.02, -3.07, 1.02], ["O", -3.15, -0.9, -0.9], ["Al", -3.07, -1.03, 1.02], ["O", 3.16, 0.89, -0.9]], "-1, not settled": [["O", 0.24, 1.36, -1.36], ["O", -0.72, -1.35, 1.33], ["O", 1.57, -1.27, -1.07], ["O", 1.59, 1.09, 1.26], ["Al", -2.5, 0.77, -0.77], ["Mg", -1.5, 1.85, 2.0], ["Mg", -1.48, -2.02, -1.84], ["O", -2.81, 0.71, 1.13], ["O", -2.81, -1.14, -0.71], ["Al", -2.69, -1.2, 1.19], ["Al", -0.41, 0.95, -3.02], ["Al", -0.4, 3.02, -0.95], ["O", -0.37, -0.98, -3.09], ["O", -0.37, 3.09, 0.98], ["O", -0.45, 0.77, 3.25], ["O", -0.44, -3.28, -0.75]], "-2, not settled": [["O", 0.43, 1.35, -1.34], ["O", -0.57, -1.38, 1.37], ["O", 1.81, -1.29, -1.04], ["O", 1.83, 1.06, 1.3], ["Al", -2.35, 0.75, -0.74], ["Mg", -1.25, -1.96, -1.75], ["Mg", -1.26, 1.76, 1.95], ["O", -2.68, -1.19, -0.66], ["O", -2.69, 0.66, 1.19], ["Al", -2.53, -1.23, 1.22], ["Al", -0.23, 0.9, -2.97], ["Al", -0.23, 2.98, -0.89], ["O", -0.17, -1.03, -3.11], ["O", -0.17, 3.12, 1.03], ["O", -0.26, 0.75, 3.3], ["O", -0.25, -3.32, -0.71]]}}}, "notes": {"on all the methods": ["Charges from +5 to −3 were calculated, in a supercell of 84 atoms whose images lie 9.9 Å apart. There, at one mean-value k-point, away from Γ, VASP relaxed 45 defect structures with PBEsol, and then, with r²SCAN, the best at each charge that the defect held. A relaxation stops, often at its first step in the second functional, once it is predicted to gain under 4 meV more in the first or 8 meV in the second (16 after its first step), and that gain is counted. One that runs out of steps may have up to 50 meV left. The size correction (after Kumagai and Oba) uses a static permittivity of 8.0.", "Only the nearest neighbours are listed, so longer bonds may be left out.", "Every value leaves out spin–orbit coupling, which in r²SCAN hardly changes the host's gap. It is strong in the 5d shell of Re, so any level or spin that involves that shell is less sure.", "The host was relaxed with its symmetry kept. On a coarser k-mesh that both codes took, VASP's gap with the supercell's PAW files differs from our DFT code's in HSE06 by −0.018 eV (−0.3%), and in DD-RSH-CAM by −0.079 eV (−0.9%). The conduction-band bottom is set by our DFT code's gap, so depths below it from VASP's cells would change by as much against VASP's own.", "DD-RSH-CAM's share of exact exchange comes from the electronic permittivity in r²SCAN, and wasn't made self-consistent. Fitted to the screening in the random-phase approximation on r²SCAN's bands, its inverse range is 1.50 Å⁻¹.", "The search can miss a lower structure. In the quickest 59 settled defects of a random sample, twelve further random starting structures at each charge that they held lowered the least energy at some Fermi level by over 0.1 eV in 8, in r²SCAN's first supercell, and by up to 1.3 eV (26% of that gap). This record's search had no such random structures.", "To scale any error here, 0.1 eV is 1.4% of this crystal's gap in HSE06. The tests and other runs of ours that the methods' notes cite mostly used earlier builds of the programs."], "on r²SCAN": ["The band edges are HSE06's, by our DFT code, 7.2 eV apart, with the top placed by VASP. Aligned by the mean electrostatic potential, HSE06's valence-band top lies 0.86 eV below r²SCAN's, and its conduction-band bottom 0.11 eV above r²SCAN's, whose gap is 6.20 eV with the supercell's settings. Unless it is said below, a deep level stays put while those edges move, so its depth changes by that edge's shift.", "The defect's levels aren't settled, since at a charge of +5 a run didn't finish or didn't settle.", "The study goes on without counting those runs of the defect, so none of the numbers below is settled.", "At a charge of +3, with two unpaired electrons and 79% of the atoms' spin on one Re, it has 4 O at 1.85 Å, where Mg had 4 O at 1.94 Å. At a charge of +2, with one unpaired electron and 84% of the atoms' spin on one Re, it has 4 O at 1.93 Å, where Mg had 4 O at 1.94 Å. At a charge of +4, with one unpaired electron and 75% of the atoms' spin on one Re, it has 5 O at 1.75 to 2.11 Å, where Mg had 4 O at 1.94 Å, and lies 0.4 Å off the site, and one O atom has moved 0.9 Å towards the defect's site. At a charge of +1, it has 4 O at 2.00 Å, where Mg had 4 O at 1.94 Å. At a charge of +5, it has 5 O at 1.74 to 2.07 Å, where Mg had 4 O at 1.94 Å, and lies 0.4 Å off the site, and one O atom has moved 0.9 Å towards the defect's site.", "Where the energy is below zero, the defect would form until it had moved the Fermi level.", "At a charge of +2 the defect can capture an electron from the conduction-band bottom, which frees 3.64 eV. Its luminescence isn't settled, since its levels aren't, so these numbers are only for information. The atoms then move, by 1.0 amu^½ Å in mass-weighted distance, and give 1.05 eV to phonons, so the emission peaks at 2.58 eV. Of that relaxation, 0.45 eV is the correction for the cell's size, mostly for the ions' polarisation beyond it. The motion and its forces are only those within the cell. By the forces that set off that motion, the phonons' mean energy is 95 meV, and so the Huang–Rhys factor is 11. That makes the band 0.75 eV wide at half its height in the cold, and 0.76 eV at 300 K. The two states' parabolas cross 1.6 eV up, which is the classical barrier to capture without light. Any error in HSE06's gap passes into these energies.", "At a charge of +5 at least one starting structure didn't settle, or moved atoms too far out for this cell, and is left out. Where Re has a partly filled d or f shell, its levels are less sure, since r²SCAN misplaces such a shell. The spin isn't settled, since with three unpaired electrons the charge of +2 lies only about 0.12 eV higher than with one; and with four unpaired electrons the charge of +1 lies only about 0.07 eV higher than with none. That near the valence-band top, and at so high a charge, (+5/+4) may not lie in the gap at all, given the error of the correction for the cell's size. At a charge of +5 the correction for the cell's size is 5.9 eV. It takes the charge as a point, and hasn't been tested here at so high a charge, so what rests on that state is less sure than usual.", "The chemical potentials rest on energies at 0 K in r²SCAN, by our DFT code, of the elements, the host and any competing phases, each relaxed within its symmetry and searched for lower magnetic states in small cells. Those phases were picked from lists of known and predicted crystals by earlier calculations and learned potentials' estimates, so one may have been missed. Unmeasured cells that seem to be only the host with a little of the guest weren't counted."], "on HSE06": ["The defect's levels aren't settled, since at a charge of +5 a run didn't finish or didn't settle. The study goes on without counting those runs of the defect, so none of the numbers below is settled.", "Our DFT code then relaxed the perfect cell and 13 of the defect's structures in HSE06, on the same lattice. The perfect cell's atoms hardly moved. The valence-band top and the gap of 7.18 eV are HSE06's by our DFT code for the crystal's own cell, whose atoms were relaxed likewise, but on a k-mesh and with its symmetry kept. That hardly changed the gap.", "At each structure's end our DFT code searched for a lower electronic state, with the net spin free. The atoms were held in that search, so it can miss a state that is lower only once they have moved. For the states that count it found none more than 0.03 eV lower.", "At a charge of +1 the defect was also relaxed from the structure and spin that it has in DD-RSH-CAM, which gave no clearly lower state that it holds tightly.", "At a charge of +3, with two unpaired electrons and 70% of the atoms' spin on one Re, it has 4 O at 1.84 Å, where Mg had 4 O at 1.94 Å. At a charge of +4, with one unpaired electron and 69% of the atoms' spin on one Re, it has 5 O at 1.73 to 2.07 Å, where Mg had 4 O at 1.94 Å, and lies 0.4 Å off the site, and one O atom has moved 0.9 Å towards the defect's site. At a charge of +2, with one unpaired electron and 75% of the atoms' spin on one Re, it has 4 O at 1.90 Å, where Mg had 4 O at 1.94 Å. At a charge of +5, it has 5 O at 1.72 to 2.05 Å, where Mg had 4 O at 1.94 Å, and lies 0.4 Å off the site, and one O atom has moved 0.9 Å towards the defect's site. At a charge of +1, it has 4 O at 1.98 Å, where Mg had 4 O at 1.94 Å.", "The defect's own relaxation in HSE06 gained 0.07 eV at +5, 0.06 eV at +4, 0.05 eV at +3, 0.08 eV at +2, 0.04 eV at +1, 0.02 eV at 0, 0.01 eV at −1, 0.01 eV at −2 and 0.02 eV at −3.", "At a charge of +2 the defect can capture an electron from the conduction-band bottom, which frees 3.67 eV. Its luminescence isn't settled, since its levels aren't, so these numbers are only for information. Of that relaxation, 0.45 eV is the correction for the cell's size, mostly for the ions' polarisation beyond it. The motion and its forces are only those within the cell. By the forces that set off that motion, the phonons' mean energy is 99 meV, and so the Huang–Rhys factor is 12. That makes the band 0.79 eV wide at half its height in the cold, and 0.81 eV at 300 K. The two states' parabolas cross 1.4 eV up, which is the classical barrier to capture without light. Any error in HSE06's gap passes into these energies.", "At a charge of +5 at least one starting structure didn't settle, or moved atoms too far out for this cell, and is left out. Where Re has a partly filled d or f shell, its levels are less sure, since its starting structures and spins come from semilocal functionals, and a hybrid too can misplace such a shell. That near the valence-band top, and at so high a charge, (+5/+4) may not lie in the gap at all, given the error of the correction for the cell's size. At a charge of +5 the correction for the cell's size is 5.5 eV. It takes the charge as a point, and hasn't been tested here at so high a charge, so what rests on that state is less sure than usual."], "on DD-RSH-CAM": ["The defect's levels aren't settled, since at a charge of +5 a run didn't finish or didn't settle. The study goes on without counting those runs of the defect, so none of the numbers below is settled.", "Our DFT code then relaxed the perfect cell and twelve of the defect's structures in DD-RSH-CAM, on the same lattice. The perfect cell's atoms moved by up to 0.01 Å, which gained 0.05 eV, and the defect's structures were given the same moves beforehand. The valence-band top and the gap of 9.24 eV are DD-RSH-CAM's by our DFT code for the crystal's own cell, whose atoms were relaxed likewise, but on a k-mesh and with its symmetry kept. That narrowed the gap by 0.02 eV. DD-RSH-CAM's share of exact exchange falls from 100% at short range to 34% at long range, which is the inverse of the crystal's electronic permittivity, and is half way between at 0.3 Å.", "At each structure's end our DFT code searched for a lower electronic state, with the net spin free. The atoms were held in that search, so it can miss a state that is lower only once they have moved. At a charge of +1 the state that counts is that search's, with four unpaired electrons, and lies 0.52 eV below the state with two unpaired electrons from which the search began, which is part of its gain on relaxing.", "That puts (+5/+4) 6.93 eV, (+4/+3) 6.37 eV, (+3/+2) 4.60 eV, (+2/+1) 3.64 eV, (+1/0) 2.74 eV, (0/−1) 1.35 eV and (−1/−2) 0.75 eV below HSE06's conduction-band bottom.", "At a charge of +3, with two unpaired electrons and 71% of the atoms' spin on one Re, it has 4 O at 1.82 Å, where Mg had 4 O at 1.95 Å. At a charge of +4, with one unpaired electron and 71% of the atoms' spin on one Re, it has 5 O at 1.71 to 2.04 Å, where Mg had 4 O at 1.95 Å, and lies 0.4 Å off the site, and one O atom has moved 0.9 Å towards the defect's site. At a charge of +2, with one unpaired electron and 77% of the atoms' spin on one Re, it has 4 O at 1.88 to 1.91 Å, where Mg had 4 O at 1.95 Å. At a charge of +5, it has 5 O at 1.70 to 2.03 Å, where Mg had 4 O at 1.95 Å, and lies 0.4 Å off the site, and one O atom has moved 0.9 Å towards the defect's site. At a charge of +1, with four unpaired electrons and 79% of the atoms' spin on one Re, it has 4 O at 1.99 to 2.02 Å, where Mg had 4 O at 1.95 Å.", "The defect's own relaxation in DD-RSH-CAM gained 0.32 eV at +5, 0.24 eV at +4, 0.14 eV at +3, 0.10 eV at +2, 0.57 eV at +1, 0.02 eV at 0, 0.03 eV at −1, 0.03 eV at −2 and 0.04 eV at −3.", "At a charge of +3 the defect can capture an electron from the conduction-band bottom, which frees 5.39 eV. Its luminescence isn't settled, since its levels aren't, so these numbers are only for information. The atoms then move, by 1.2 amu^½ Å in mass-weighted distance, and give 1.28 eV to phonons, so the emission peaks at 4.10 eV. Of that relaxation, 0.42 eV is the correction for the cell's size, mostly for the ions' polarisation beyond it. The motion and its forces are only those within the cell. By the forces that set off that motion, the phonons' mean energy is 103 meV, and so the Huang–Rhys factor is 13. That makes the band 0.85 eV wide at half its height in the cold, and 0.87 eV at 300 K. The two states' parabolas cross 3.3 eV up, which is the classical barrier to capture without light. Any error in DD-RSH-CAM's gap passes into these energies.", "At a charge of +5 at least one starting structure didn't settle, or moved atoms too far out for this cell, and is left out. Where Re has a partly filled d or f shell, its levels are less sure, since its starting structures and spins come from semilocal functionals, and a hybrid too can misplace such a shell. At a charge of +5 the correction for the cell's size is 5.6 eV. It takes the charge as a point, and hasn't been tested here at so high a charge, so what rests on that state is less sure than usual."]}, "run_times": ["HSE06 single point, with a search for lower states, in our DFT code (84 atoms): 163 s on 8 vCPUs (AMD EPYC).", "HSE06 relaxation, with a search for lower states, in our DFT code, 6 runs (84 atoms): 75 to 2,508 s each on 8 vCPUs (AMD EPYC, Intel Xeon).", "HSE06 band edges of the host in our DFT code (14 atoms): 12 s on 16 vCPUs (AMD EPYC).", "HSE06 relaxation of the host's own cell in our DFT code (14 atoms): 20 s on 8 vCPUs (AMD EPYC).", "HSE06 band edges of the host in our DFT code (14 atoms): 80 s on 8 vCPUs (Intel Xeon).", "HSE06 relaxation, with a search for lower states, in our DFT code, 7 runs (84 atoms): 24 to 76 s each on one H200.", "HSE06 relaxation, with a search for lower states, in our DFT code (84 atoms): 29 s on one H100.", "DD-RSH-CAM single point, with a search for lower states, in our DFT code (84 atoms): 335 s on 8 vCPUs (AMD EPYC).", "DD-RSH-CAM relaxation, with a search for lower states, in our DFT code, 8 runs (84 atoms): 305 to 2,525 s each on 8 vCPUs (AMD EPYC, Intel Xeon).", "DD-RSH-CAM band edges of the host in our DFT code (14 atoms): 18 s on 16 vCPUs (AMD EPYC).", "DD-RSH-CAM relaxation of the host's own cell in our DFT code (14 atoms): 108 s on 8 vCPUs (Intel Xeon).", "DD-RSH-CAM band edges of the host in our DFT code (14 atoms): 52 s on 8 vCPUs (AMD EPYC).", "DD-RSH-CAM relaxation, with a search for lower states, in our DFT code, 4 runs (84 atoms): 40 to 122 s each on one H200.", "DD-RSH-CAM relaxation, with a search for lower states, in our DFT code (84 atoms): 48 s on one H100.", "HSE06 single point, with a search for lower states, in our DFT code (84 atoms): 14 s on one H200.", "DD-RSH-CAM single point, with a search for lower states, in our DFT code (84 atoms): 68 s on one H100."]}